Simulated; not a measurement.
{"formula": "CaZnGe2N4", "space_group": "I-4", "property": "effective masses", "method": {"name": "r²SCAN without spin–orbit coupling or phonons, as the bare bands' conductivity masses, averaged over each edge's carriers at 300 K", "program": "The DFT code and BoltzTraP2 26.3.1", "known_error": "In our tests against HSE06 with spin–orbit coupling, r²SCAN's mean masses were 8% off for the electrons of 12 semiconductors and 13% off for the holes of nine, which were mostly too light."}, "notes": ["A carrier's mass is the harmonic mean over directions.", "The distance to the next band is the least at one k-point, among the states within 0.1 eV of the edge.", "Coordinates of k are in the reciprocal axes of the conventional cell.", "The remaining notes are on the crystal's structure and ground state.", "The gap in r²SCAN is typically 20 to 30% too narrow, by our tests."], "caution": "Some of these results are doubtful; see the notes after them.", "structure": {"cell": {"a": 4.967, "c": 8.058}, "sites": [["Ca", "2a", 0, 0, 0], ["Zn", "2c", 0, 0.5, 0.25], ["Ge", "2b", 0, 0, 0.5], ["Ge", "2d", 0, 0.5, 0.75], ["N", "8g", 0.192, 0.2313, 0.6361]], "relaxed_in": "r²SCAN", "starting_structure": "a calculated one from the Open Quantum Materials Database"}, "values": {"electron_mass_mₑ": 0.22, "electron_masses_by_direction_mₑ": {"in the ab plane": 0.22, "along c": 0.21}, "electron_density_of_states_mass_mₑ": 0.21, "effective_density_of_conduction_states_at_300_K_per_cm3": 2.4e+18, "conduction_bottom_at": "Γ", "distance_to_the_next_conduction_band_eV": 1.57, "hole_mass_mₑ": 2.7, "hole_masses_by_direction_mₑ": {"in the ab plane": 2.6, "along c": 2.8}, "hole_density_of_states_mass_mₑ": 3.9, "effective_density_of_valence_states_at_300_K_per_cm3": 1.9e+20, "valence_top_at": "zone-boundary point k = (0.5, 0.5, 0)", "distance_to_the_next_valence_band_eV": 0.14}, "ground_state": {"method": "r²SCAN", "program": "dft", "energy_above_hull_meV_per_atom": 83, "magnetic_order": "none"}, "notes_on_the_results": {"notes": ["HSE06 puts the valence top at Γ, so the holes' masses may differ from these."]}, "run_times": {"this_property": ["r²SCAN single point with band energies, 2 runs (8 atoms, 5×5×5 k-mesh): 17 s (bands at 87 k-points) and 24 s (bands at 174 k-points) on 4 vCPUs (AMD EPYC).", "r²SCAN single point with band energies, 3 runs (8 atoms, 5×5×5 k-mesh): from 7 s (bands at 320 k-points) to 12 s (bands at 306 k-points) on 16 vCPUs (AMD EPYC), summing to 30 s.", "BoltzTraP2, band interpolation and Boltzmann transport (8 atoms, 4 bands, 527 irreducible k-points): 8 s on 4 vCPUs (AMD EPYC).", "Together these used 11 vCPU-minutes."]}}